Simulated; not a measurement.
{"formula": "CrPt5Sb", "space_group": "P4/mmm", "property": "magnetic moments under pressure", "method": {"name": "r²SCAN, from cells of slightly less and more volume with the shape and atoms relaxed, at 0 K", "program": "dft", "known_error": "In our tests of r²SCAN on three strongly magnetic metals, the net moment's fall with pressure was within 12% of the measured one in two of them, but three times too small in YFe₂, and in 29 crystals whose d ln m/d ln V was 1 or more, another meta-GGA found no magnetic order in half, and typically differed by a factor of two in the rest."}, "notes": ["The values leave out spin–orbit coupling.", "The remaining notes are on the crystal's structure and ground state.", "r²SCAN can give a metal moments that are too large, or that the real one lacks, and can choose the wrong order."], "caution": "Some of these results are doubtful; see the notes after them.", "values": {"log_moment_slope_with_log_volume": 0.46, "hydrostatic_bulk_modulus_GPa": 201}, "structure": {"cell": {"a": 3.921, "c": 7.638}, "sites": [["Cr", "1a", 0, 0, 0], ["Pt", "1c", 0.5, 0.5, 0], ["Pt", "4i", 0, 0.5, 0.2569], ["Sb", "1d", 0.5, 0.5, 0.5]], "relaxed_in": "r²SCAN", "starting_structure": "a calculated one from the Alexandria database"}, "ground_state": {"method": "r²SCAN", "program": "dft", "energy_above_hull_meV_per_atom": 0, "magnetic_order": "ferromagnetic"}, "notes_on_the_results": {"notes": ["With 2% less and more volume (steps of 0.02 in ln V), and the shape and atoms relaxed, in the same magnetic order, the pressure changes by +4.23 and −3.80 GPa, which is a bulk modulus of 201 GPa. Each 1% of volume changes a by 0.33% and c by 0.35%.", "The integral of the spin density's size, which is 0.57 μB per atom, changes by −0.92% when squeezed and by +0.92% when stretched, so d ln m/d ln V is 0.46. The net moment changes by −0.018 and +0.018 μB per formula unit.", "Its elastic constants didn't settle whether the structure is mechanically stable, and these results are for it with its symmetry kept."]}, "run_times": {"this_property": ["r²SCAN relaxation in a fixed cell, 5 runs (7 atoms, 810 k-points, spin-polarised): from 14 s (1 step) to 20 s (2 steps) on 16 vCPUs (AMD EPYC), summing to 84 s."]}}